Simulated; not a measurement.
{"material": "amorphous Ge₁₈As₉Te₇₃", "family": "infrared chalcogenide glasses", "design": {"base": "Te", "second": "Ge", "second_percent": 18, "third": "As", "third_percent": 9, "fourth": null, "fourth_percent": 0}, "nominal_atomic_percent": {"As": 9.0, "Ge": 18.0, "Te": 73.0}, "method": "One cell of this glass, which learned potentials quenched from the melt and DFT then relaxed. One cell's values scatter about the glass's. The melts were cooled under a load, which was chosen to bring six trial glasses near their measured densities. So fast a quench leaves more disorder than a real glass has, and the composition may really crystallise or unmix. VASP then calculated the cells in r²SCAN+rVV10 at one k-point, without spin. A cell counts as relaxed if no force is over 0.15 eV/Å. A learned potential proposes how the ions follow a strain or a field, and directions in which it slides are pinned. That can leave one cell's modulus a fifth too high. The moduli are Voigt's averages, an upper bound. Neighbours are counted within 0.4 Å of the sum of their covalent radii but not across four-membered rings, and their means are over the atoms. The mean bond length averages each kind of bond's median. The formation energy is from the elements' crystals and molecules, whose runs had their own cutoff and k-meshes, with no correction. The electrons' responses are plain r²SCAN's. The spectrum is of independent electrons on a finer mesh, with the empty bands raised by HSE06's shift. Tauc's line is fitted where α is 100,000 to 400,000 per cm. The index is at 1550 nm, from that spectrum alone. The index leaves out the defects' absorption, below the Tauc gap or under 0.25 eV in r²SCAN. A nearly gapless cell's index can be a fifth from the others'.", "check_against_measurements": {"summary": "Against measurements on chalcogenide films and glasses, this method's mean error, and its root-mean-square error in a change, were: density 3% low and 4% (32 cases, and 1 with no value); Young's modulus 14% low and 20% (32 cases); index 7% high and 11% (18 cases); dielectric constant κ 4% high and 24% (8 cases, and 2 with no value); Tauc gap 22% low and 29% (27 cases). Over amorphous materials of all sorts, they were 1% high and 2% for 50 bond lengths, and 1% high and 13% for 53 coordination numbers. Between like materials the Tauc gap did no better than predicting no change. There were too few cases to judge dielectric constant κ. No formation energy or thermal conductivity was compared.", "properties": {"density": {"bar": "met", "least_change_taken_as_resolved": "10%"}, "Young's modulus": {"bar": "missed, with an error in a change of 20%, against a bar of 13% and 44% for predicting no change", "least_change_taken_as_resolved": "22%"}, "refractive index": {"bar": "missed, with an error in a change of 11%, against a bar of 3.5% and 22% for predicting no change", "least_change_taken_as_resolved": "13%"}, "mean bond length": {"bar": "missed, with an error in a change of 2.7% among films, against a bar of 2% and 22% for predicting no change", "least_change_taken_as_resolved": "4%"}, "mean coordination number": {"bar": "missed, with an error in a change of 13% (15% among films), against a bar of 10% and 69% for predicting no change", "least_change_taken_as_resolved": "17%"}}, "failed": {"Tauc gap, between like materials": "an error in a change of 29%, against a bar of 9% and 24% for predicting no change"}}, "atoms_in_the_cell": {"As": 10, "Ge": 18, "Te": 74}, "density_g_per_cm3": 5.41, "youngs_modulus_gpa": 19.35, "mean_coordination": 2.569, "mean_bond_length_angstrom": 2.688, "formation_energy_ev_per_atom": 0.07, "static_dielectric_constant": 26.879, "refractive_index": 4.147, "tauc_gap_ev": 0.842, "bulk_modulus_gpa": 14.918, "shear_modulus_gpa": 7.536, "electronic_dielectric_constant": 14.983, "hse06_gap_between_levels_at_gamma_ev": 0.918, "failures": [], "structure_from_the_learned_potential": {"cubic_cell_side_angstrom": 15.107, "positions_angstrom": {"As": [[6.33, 5.913, 4.862], [11.731, 2.843, 5.359], [12.785, 9.178, 14.246], [10.946, 11.736, 15.099], [2.944, 11.524, 11.797], [11.732, 0.428, 13.054], [4.783, 4.648, 9.949], [0.133, 14.641, 7.2], [5.457, 14.898, 4.27], [8.426, 8.025, 1.516]], "Ge": [[12.274, 0.004, 0.321], [11.212, 7.585, 13.216], [8.679, 8.185, 5.897], [9.396, 1.564, 3.063], [6.967, 14.959, 10.262], [13.34, 4.473, 13.81], [0.261, 1.874, 7.919], [8.618, 1.342, 5.485], [14.545, 7.727, 0.103], [5.662, 7.99, 3.754], [10.789, 14.794, 2.275], [1.669, 4.763, 0.465], [14.15, 12.058, 3.011], [2.991, 14.997, 9.782], [5.627, 0.533, 1.914], [0.059, 9.635, 9.003], [6.298, 4.67, 1.062], [2.21, 12.673, 4.882]], "Te": [[7.708, 1.933, 1.046], [10.277, 14.862, 7.467], [5.257, 11.746, 1.817], [8.33, 5.512, 3.241], [14.703, 7.361, 4.012], [7.684, 13.644, 4.604], [12.278, 14.947, 9.471], [5.157, 14.069, 8.583], [5.662, 13.793, 0.021], [2.476, 2.373, 9.201], [8.362, 9.854, 14.441], [13.474, 11.457, 8.259], [1.48, 13.108, 2.433], [0.5, 3.622, 12.777], [7.382, 5.67, 13.588], [4.472, 4.299, 3.602], [6.073, 7.824, 7.563], [13.194, 2.432, 9.255], [4.081, 3.646, 14.557], [2.671, 6.252, 2.617], [0.474, 3.302, 5.727], [7.101, 5.731, 9.273], [5.819, 1.134, 12.269], [11.511, 9.559, 1.389], [7.99, 3.513, 11.219], [9.48, 8.586, 11.525], [3.4, 8.993, 4.571], [11.283, 12.948, 5.68], [12.817, 8.893, 5.39], [4.546, 5.718, 12.399], [5.762, 7.488, 1.177], [12.444, 11.216, 10.911], [9.943, 6.072, 15.006], [13.593, 5.533, 1.132], [10.795, 7.051, 4.653], [1.86, 11.603, 14.222], [2.56, 10.041, 8.464], [0.851, 13.545, 9.456], [1.479, 6.881, 13.814], [3.487, 14.77, 12.34], [8.19, 1.752, 8.97], [6.146, 9.169, 12.928], [14.397, 7.306, 8.063], [13.069, 6.279, 11.884], [6.276, 9.86, 9.465], [0.452, 9.151, 2.074], [11.314, 3.319, 2.739], [8.818, 13.196, 11.059], [7.582, 11.57, 7.722], [9.268, 14.52, 13.443], [10.291, 6.996, 9.353], [3.394, 6.313, 8.48], [6.084, 2.091, 5.362], [9.567, 3.78, 6.398], [14.094, 1.608, 1.257], [13.41, 12.779, 0.126], [13.314, 4.836, 5.963], [0.895, 0.241, 14.842], [7.644, 9.7, 3.875], [0.821, 5.671, 9.66], [0.252, 11.176, 5.665], [9.434, 12.645, 1.978], [11.142, 2.948, 13.709], [2.448, 14.991, 6.053], [12.82, 14.548, 3.977], [5.5, 11.822, 12.273], [10.599, 4.733, 11.024], [3.631, 9.988, 0.382], [9.914, 10.103, 7.358], [2.943, 8.98, 11.038], [14.87, 9.944, 11.568], [14.902, 0.995, 12.393], [4.449, 11.438, 5.471], [3.393, 1.89, 1.789]]}}, "structure_relaxed_by_dft": {"cubic_cell_side_angstrom": 15.226, "positions_angstrom": {"As": [[6.155, 6.222, 4.775], [11.77, 2.927, 5.763], [12.832, 9.181, 14.261], [10.863, 11.86, 0.084], [2.427, 11.716, 12.049], [11.842, 0.307, 13.321], [4.924, 4.472, 10.107], [0.252, 14.701, 7.273], [5.552, 15.022, 4.434], [8.499, 8.369, 0.942]], "Ge": [[12.327, 0.069, 0.49], [11.3, 7.553, 13.203], [8.804, 8.828, 5.623], [9.488, 1.604, 3.368], [7.149, 15.168, 10.514], [13.525, 4.399, 13.684], [0.375, 1.815, 7.947], [8.726, 1.127, 5.774], [14.528, 7.671, 0.085], [5.661, 8.263, 3.52], [10.891, 14.99, 2.479], [1.602, 4.707, 0.435], [14.008, 12.145, 3.124], [3.188, 15.106, 9.839], [5.873, 0.584, 2.105], [0.062, 9.813, 9.023], [6.343, 4.755, 1.107], [2.065, 12.726, 4.872]], "Te": [[7.923, 2.006, 1.249], [10.657, 14.822, 7.95], [4.945, 12.05, 1.895], [8.253, 5.402, 3.523], [14.55, 7.088, 4.029], [7.847, 13.849, 5.039], [12.771, 14.845, 9.791], [5.436, 14.299, 8.709], [5.786, 14.058, 0.163], [2.663, 2.334, 9.148], [8.231, 10.08, 14.132], [13.64, 11.533, 7.958], [1.261, 13.042, 2.425], [0.634, 3.653, 12.752], [7.343, 5.691, 13.63], [4.301, 4.115, 3.594], [6.957, 7.499, 6.952], [13.498, 2.337, 9.368], [4.079, 3.742, 14.628], [2.614, 6.174, 2.616], [0.451, 3.06, 5.629], [7.375, 5.319, 9.702], [5.893, 1.538, 12.227], [11.489, 9.559, 1.26], [8.254, 3.491, 11.626], [9.606, 8.485, 11.437], [3.363, 9.019, 4.503], [11.269, 13.084, 5.764], [12.896, 8.711, 5.571], [4.523, 5.673, 12.515], [5.797, 7.558, 0.968], [12.296, 11.583, 10.642], [9.895, 6.234, 15.108], [13.53, 5.404, 0.909], [10.591, 7.284, 4.509], [1.488, 11.413, 14.497], [2.681, 10.007, 8.723], [1.12, 13.58, 9.462], [1.409, 6.866, 13.972], [3.602, 14.985, 12.433], [8.732, 1.635, 9.367], [5.871, 9.507, 12.607], [14.832, 7.361, 8.147], [12.963, 6.128, 11.799], [6.514, 9.175, 9.836], [0.226, 8.972, 2.16], [11.379, 3.451, 3.177], [8.631, 13.238, 11.621], [7.342, 11.436, 8.376], [9.295, 14.826, 13.779], [11.032, 7.702, 9.179], [3.875, 6.357, 8.594], [6.173, 2.032, 5.629], [9.728, 4.167, 6.874], [14.29, 1.586, 1.3], [13.315, 12.88, 0.178], [13.611, 4.742, 6.241], [0.849, 0.166, 14.949], [7.503, 10.117, 3.74], [1.341, 5.977, 9.787], [0.126, 11.117, 5.545], [9.564, 12.779, 2.23], [11.439, 2.898, 13.167], [2.521, 15.04, 6.003], [12.968, 14.669, 4.16], [4.962, 12.369, 12.402], [11.036, 4.93, 9.265], [3.705, 10.172, 0.31], [9.784, 10.552, 7.387], [2.615, 9.182, 11.368], [14.597, 10.226, 11.523], [15.121, 1.018, 12.454], [4.259, 11.454, 5.518], [3.558, 1.917, 1.926]]}}, "run_times": ["melt and quench on a learned NEP in LAMMPS, and an anneal on PET-MAD-S 1.6, 6 runs (97 to 102 atoms): 706 to 1,579 s each on 4 vCPUs (AMD EPYC, Intel Xeon).", "r²SCAN+rVV10 relaxation in VASP, 6 runs (97 to 102 atoms): 1,067 to 2,836 s each on 16 vCPUs (AMD EPYC, Intel Xeon).", "r²SCAN response to a field in VASP, 3 runs (97 to 102 atoms): 2,185 to 7,547 s each on 16 vCPUs (AMD EPYC, Intel Xeon).", "r²SCAN+rVV10 elastic constants in VASP, 6 runs (97 to 102 atoms): 783 to 1,261 s each on 16 vCPUs (AMD EPYC, Intel Xeon).", "HSE06 levels in VASP, 4 runs (97 to 102 atoms): 203 to 352 s each on 16 vCPUs (AMD EPYC, Intel Xeon).", "r²SCAN optical spectrum in VASP, 4 runs (97 to 102 atoms): 565 to 799 s each on 16 vCPUs (AMD EPYC, Intel Xeon).", "r²SCAN+rVV10 force constants in VASP, 2 runs (102 atoms): 813 to 1,232 s each on 16 vCPUs (AMD EPYC).", "r²SCAN response to a field in VASP, with no result: 8,892 s on 16 vCPUs (AMD EPYC)."]}